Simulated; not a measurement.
{"formula": "Ba2SrSnSe4", "space_group": "P2/m", "property": "electric field gradients and quadrupole couplings", "method": {"name": "r²SCAN+rVV10", "program": "dft", "known_error": "In our tests on 74 crystals, 83 quadrupole couplings of various elements lay typically 10% from the measured ones, and within 25% four times in five, though small ones can be far off."}, "notes": ["The gradients are for atoms at rest. Vzz is the tensor's principal value of largest size. A coupling is the size of eQVzz/h, for the isotope's tabulated quadrupole moment Q (Stone, IAEA, INDC(NDS)-0833, 2021). A site's number counts its element's sites in the structure's order.", "Spin–orbit coupling is left out, which can move the gradients at and beside Sn. In our tests it moved some heavy elements' by next to nothing, and Bi's in Bi₂Se₃ by over half.", "The remaining notes are on the crystal's structure and ground state.", "The gap in r²SCAN+rVV10 is typically 20 to 30% too narrow, by our tests."], "structure": {"cell": {"a": 7.795, "b": 4.507, "c": 7.82, "beta": 109.43}, "sites": [["Ba", "1a", 0, 0, 0], ["Ba", "1f", 0, 0.5, 0.5], ["Sr", "1e", 0.5, 0.5, 0], ["Sn", "1g", 0.5, 0, 0.5], ["Se", "2m", 0.266, 0, 0.7531], ["Se", "2n", 0.2672, 0.5, 0.2577]], "relaxed_in": "r²SCAN+rVV10", "starting_structure": "a calculated one from the Alexandria database"}, "values": {"sites": {"Ba1": {"Vzz_1e21_V_per_m2": -1.95, "asymmetry": 0.37, "Vzz_axis": "at 52° to its shortest bond (to Se)", "isotope": "137Ba", "quadrupole_coupling_size_MHz": 11.1, "highest_NQR_line_MHz": 5.69}, "Ba2": {"Vzz_1e21_V_per_m2": -2.32, "asymmetry": 0.22, "Vzz_axis": "at 52° to its shortest bond (to Se)", "isotope": "137Ba", "quadrupole_coupling_size_MHz": 13.2, "highest_NQR_line_MHz": 6.66}, "Sr": {"Vzz_1e21_V_per_m2": 1.24, "asymmetry": 0.15, "isotope": "87Sr", "quadrupole_coupling_size_MHz": 9.13, "highest_NQR_line_MHz": 1.52}, "Sn": {"Vzz_1e21_V_per_m2": 0.37, "asymmetry": 0.2}, "Se1": {"Vzz_1e21_V_per_m2": 8.56, "asymmetry": 0.04}, "Se2": {"Vzz_1e21_V_per_m2": -8.6, "asymmetry": 0.04}}}, "ground_state": {"method": "r²SCAN+rVV10", "program": "dft", "energy_above_hull_meV_per_atom": 61, "magnetic_order": "none"}, "run_times": {"this_property": ["r²SCAN+rVV10 single point with electric field gradients (8 atoms, 128 k-points): 22 s on 4 vCPUs (AMD EPYC)."]}}